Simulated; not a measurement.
{"series": "The hops that limit the travel of guests with a vacancy of As in zinc-blende AlAs, at the charge +2", "what_changes": "the guest", "about": "These values are gathered from the members' own records, and the series may have further members that aren't given here. A pair of members is compared in the methods that have both. The methods disagree on it if two put it in opposite orders, each by more than any stated margin, and it's otherwise too close to tell if one is within that margin. Signs are counted likewise. A percentage is null where the mean size is within the margin. Agreement between methods doesn't show that they're right.", "quantities": [{"quantity": "the migration volume, in Å³", "methods_and_checks": ["Plane-wave PAW DFT, from supercells' stresses, with each method on its own lattice. This kind missed its check against measurements. The main methods missed five measured migration volumes, all small, by 93% of their mean size on average. Only one was in a host with a gap, germanium, where r²SCAN has the right sign but over twice the size. No saddle's anisotropy was checked. A migration volume can depend on the supercell's size, mostly in oxides and Ge. In r²SCAN a larger supercell changed 13 of 77 migration volumes by over 10% and 0.5 Å³, with a median of 19% among those. Ten of them were among the 32 in oxides, and two among the five in Ge."], "members": [{"member": "S on a site of As paired with a vacancy of As", "note": "The atom that moves most is As. The guest and the vacancy have formal charges of one sign, so the pair may not stay together.", "r²SCAN": 11.5, "DD-r²SCAN": 11.4}, {"member": "Se on a site of As paired with a vacancy of As", "note": "The atom that moves most is As. The guest and the vacancy have formal charges of one sign, so the pair may not stay together.", "r²SCAN": 12.9, "HSE06": 11.4, "DD-r²SCAN": 12.8}, {"member": "Te on a site of As paired with a vacancy of As", "note": "The atom that moves most is As. The guest and the vacancy have formal charges of one sign, so the pair may not stay together. In the search this pair lay above its separated parts at every Fermi level, so it isn't bound, and would last only while they can't move.", "r²SCAN": -0.5, "HSE06": -1.5, "PBEsol": -1.3}], "agreement": {"margin": 0.7, "all methods": {"on_each_member's_sign": {"agree": 2, "disagree": 0, "too_close_to_tell": 1}, "on_each_pair's_order": {"agree": 2, "disagree": 0}}, "DD-r²SCAN against r²SCAN": {"on_each_member's_sign": {"agree": 2, "disagree": 0}, "on_each_pair's_order": {"agree": 1, "disagree": 0}, "mean_difference": -0.1, "mean_absolute_difference_as_percent_of_the_mean_size": 0.8, "mean_absolute_difference_in_changes_between_members_as_percent_of_their_mean_size": 0.0}, "HSE06 against r²SCAN": {"on_each_member's_sign": {"agree": 1, "disagree": 0, "too_close_to_tell": 1}, "on_each_pair's_order": {"agree": 1, "disagree": 0}, "mean_difference": -1.25, "mean_absolute_difference_as_percent_of_the_mean_size": 18.7, "mean_absolute_difference_in_changes_between_members_as_percent_of_their_mean_size": 3.7}}}]}